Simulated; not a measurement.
{"formula": "Rb2Sm2US6", "space_group": "C2/m", "property": "orbital make-up of the electronic states", "method": {"name": "r²SCAN+rVV10, with Löwdin's projections of the states", "program": "Our DFT code (and our DFT code for the ground state's spin–orbit coupling)", "known_error": "In our tests on 61 crystals, our DFT code and VASP agreed within 0.05 eV on a centre and 1 point on a share nine times in ten, but another choice of orbitals often changes a share by 10 to 60% of itself, and typically moves a centre by 0.1 eV, or by 0.3 for an early metal's d and 0.7 for a metal's p."}, "notes": ["Our DFT code projects the states on free atoms' orbitals, made orthogonal by Löwdin's method, and our own script averages over energy, so counts and shares are approximate.", "A shell's centre is the mean energy of the middle 80% of its filled states, over all its element's atoms, and its marks are the means around their 10% and 90% points. Its count includes its share of the bonds, so a formally empty shell has one too.", "Energies are from the valence-band top, and states are counted down to −12 eV, or −17 for Rb 4p, Sm 5d, U 6d and S 3p. A shell may have gaps between its marks, so its centre is a mean and needn't be a level. Weight in a distant band can pull a mark far out, and the centre too.", "In reality the 5f states of U are much changed by spin–orbit coupling and by correlation, which are left out, so their figures are only a rough guide.", "The shares of the highest filled and the lowest empty state are means over any states that are degenerate with them. Those within 0.3 eV can differ, since a flatter band nearby can outweigh that state.", "The rest of the states lies in shells that aren't named, such as most elements' outer s, or in no orbital, as between the atoms. Most metals' empty p shells aren't projected on, so their neighbours' counts and shares take in part of that weight.", "The d shells of Sm and U are wide enough to take in part of the neighbours' states, so their weight in the filled states can be too high.", "These states are calculated without spin–orbit coupling, which would split Rb 4p.", "The remaining notes are on the crystal's structure and ground state.", "Sm is calculated as trivalent, with its 4f electrons held in the core, so their moment and levels are left out. Its PAW file is pslibrary's, regenerated with an added f projector that was set by agreement with VASP.", "Sm's empty 4f level may really lie below the conduction band, and narrow the gap.", "A partly filled 5f shell has several states in r²SCAN, and a calculation can end in one that is up to 0.1 eV per atom above the lowest, with another gap and another ranking of the magnetic orders.", "The ground state's moments on uranium are the spins alone, without the orbital moments that spin–orbit coupling brings. The real moments on uranium, and their order, may be quite different, or they may vanish.", "r²SCAN puts the filled 5f levels of uranium too high and the empty ones too low, so the real gap may be much wider than r²SCAN's.", "r²SCAN+rVV10 can choose the wrong magnetic order, or give one to a crystal that really has none."], "caution": "The crystal's structure or ground state is in some doubt; see the notes after the results.", "values": {"filled_shells": {"Rb 4p": {"electrons_per_atom": 6.0, "centre_eV": -11.2, "lower_mark_eV": -11.7, "upper_mark_eV": -11.0}, "Sm 5d": {"electrons_per_atom": 1.8, "centre_eV": null, "lower_mark_eV": null, "upper_mark_eV": -2.2}, "U 6d": {"electrons_per_atom": 2.3, "centre_eV": null, "lower_mark_eV": null, "upper_mark_eV": -2.6}, "U 5f": {"electrons_per_atom": 2.8, "centre_eV": -0.73, "lower_mark_eV": -2.4, "upper_mark_eV": 0.0}, "S 3p": {"electrons_per_atom": 4.7, "centre_eV": -2.63, "lower_mark_eV": -3.7, "upper_mark_eV": -1.7}}, "shares_within_0.3_eV_of_the_valence_band_top_percent": {"U 5f": 88, "S 3p": 9, "Sm 5d": 2, "the rest": 1}, "shares_within_0.3_eV_of_the_conduction_band_bottom_percent": {"U 5f": 76, "Sm 5d": 11, "S 3p": 9, "the rest": 3}, "shares_of_the_highest_filled_state_percent": {"U 5f": 87, "S 3p": 11, "Sm 5d": 1, "the rest": 1}, "shares_of_the_lowest_empty_state_percent": {"U 5f": 75, "Sm 5d": 16, "S 3p": 6, "the rest": 4}}, "structure": {"cell": {"a": 7.071, "b": 12.243, "c": 8.091, "beta": 107.27}, "sites": [["Rb", "4g", 0, 0.1693, 0], ["Sm", "4h", 0, 0.3336, 0.5], ["U", "2c", 0, 0, 0.5], ["S", "4i", 0.2575, 0, 0.3096], ["S", "8j", 0.2262, 0.1635, 0.691]], "relaxed_in": "r²SCAN+rVV10", "starting_structure": "a calculated one from the Alexandria database"}, "ground_state": {"method": "r²SCAN+rVV10", "program": "Our DFT code, and our DFT code for spin–orbit coupling", "energy_above_hull_meV_per_atom": 15, "magnetic_order_without_4f_moments": "antiferromagnetic"}, "notes_on_the_results": {"notes": ["Part of Sm 5d lies far down, among the s bands, which pull its lower mark down to −11.9 eV, and can pull its centre too, which comes out at −3.84 eV, so neither is given as a value.", "Part of U 6d lies far down, among the s bands, which pull its lower mark down to −12.5 eV, and can pull its centre too, which comes out at −4.72 eV, so neither is given as a value.", "The highest energy at which Rb 4p holds most of the states is −10.85 eV, and the next band begins 6.55 eV above that.", "The remaining notes are on the crystal's structure and ground state.", "In its magnetic order, a distortion strains the crystal by up to 0.3%, which is averaged out in the structure that is given.", "The earlier builds can't add it with PAW files that hold 4f electrons in the core. The runs started from the ground state's moments, but not from its filling of the f orbitals, and may have ended in another. The two runs' gaps are 0.82 eV with the coupling and 0.92 eV without it, and the gap that is given adds that change to the ground state's own. The run with the coupling was started afresh, and also from the state without it. The starts ended within 0.1 meV per atom of each other, and the first is given. The spins' common axis was held where it started, and another may be lower in energy."]}, "run_times": {"this_property": ["Our DFT code, r²SCAN+rVV10 single point with density of states (22 atoms, 60 k-points, 280-point k-mesh for the density of states, spin-polarised): 19 min on 16 vCPUs (Intel Xeon)."]}}